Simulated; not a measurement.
{"formula": "Pt2SnS6", "space_group": "C2/m", "property": "lattice thermal conductivity", "of": {"temperature_K": 300}, "method": {"name": "the phonons' Boltzmann equation with three-phonon, four-phonon and isotope scattering, and wave-like tunnelling between branches, on forces from r²SCAN+rVV10", "program": "The DFT code, phono3py 4.13 and FourPhonon 1.3, with our own scripts for the force constants", "known_error": "In our test of r²SCAN+rVV10 near 300 K on 14 crystals of layers or chains, and none of molecules, it was typically a factor of 1.4 from the measured value, and mostly too high."}, "notes": ["The conductivity is a mean over directions, for the perfect lattice as it is at 0 K, whether or not that survives to this temperature.", "The force constants were fitted to the forces in 158 randomly displaced supercells, with Born charges found by perturbation theory with r²SCAN.", "Across weak bonds the value is the least sure: in three layered crystals, other random supercells moved it by 11 to 24%, and the ratio of the best direction to the worst by up to 37%.", "The strongest bonds set the cubic forces' share, which says little of a loosely held atom.", "The carriers' medians are weighted by the heat that each mode carries, and that of the free path needn't be the product of the other two. These medians follow whichever modes still carry the heat, so more scattering can raise them.", "The carriers' speed along a direction is only its part that way, and the figures that name no direction are of the mean.", "Branches are counted from the lowest at each wavevector.", "The phonons' mesh has 1,190 wavevectors, and a listed mode's share of the heat is that of all its equivalent wavevectors together. The modes nearest Γ also stand for the longer waves that the mesh misses, so their shares, and those of the lowest frequencies, depend on the mesh.", "The grains' walls are taken to scatter every phonon. The values by axis within one grain include tunnelling.", "The crystal is taken as perfectly ordered, and any mixing of its elements on one kind of site, as in a solid solution, would usually lower the conductivity, and greatly if their masses differ widely.", "An element's sites are numbered in the order in which the structure lists them.", "Wavevectors q are in the reciprocal axes of the conventional cell.", "The values leave out spin–orbit coupling.", "The remaining notes are on the crystal's structure and ground state.", "The gap in r²SCAN+rVV10 is typically 20 to 30% too narrow, by our tests."], "values": {"conductivity_W_per_m_K": 34, "conductivity_by_axis_W_per_m_K": {"a": 3.5, "b": 58, "c": 29}, "principal_conductivities_W_per_m_K": [2.2, 41, 58], "isotopically_pure_conductivity_W_per_m_K": 35, "conductivity_in_100_nm_grains_W_per_m_K": 14, "conductivity_by_axis_within_one_100_nm_grain_W_per_m_K": {"a": 1.4, "b": 24, "c": 12}, "frequency_below_which_heat_is_carried_in_100_nm_grains_cm-1": {"50%": 88, "90%": 142}, "percent_of_heat_by_the_lowest_three_branches_in_100_nm_grains": 44, "lattice_thermal_diffusivity_mm2_per_s": 19, "isochoric_heat_capacity_MJ_per_m3_K": 1.77, "heat_carriers": {"median_free_path_nm": 140, "median_speed_km_per_s": 3.0, "median_lifetime_ps": 41, "percent_of_heat_capacity_that_carries_half_the_heat": 2.6}, "heat_carriers_along_the_best_direction": {"median_speed_km_per_s": 2.8, "median_lifetime_ps": 41, "percent_of_heat_capacity_that_carries_half_the_heat": 1.7}, "heat_carriers_along_the_worst_direction": {"median_speed_km_per_s": 1.1, "median_lifetime_ps": 80, "percent_of_heat_capacity_that_carries_half_the_heat": 0.23}, "frequency_below_which_heat_is_carried_cm-1": {"50%": 65, "90%": 125}, "percent_of_heat_by_frequency_cm-1": {"0 to 20": 5, "20 to 40": 22, "40 to 60": 18, "60 to 80": 15, "80 to 100": 15, "100 to 120": 13, "120 to 140": 6, "140 to 160": 3, "over 160": 2}, "percent_of_heat_by_branch": {"1": 8, "2": 20, "3": 30, "4": 15, "5": 11, "6": 7, "7 to 27": 9}, "modes_that_carry_the_most_heat": [{"branch": 3, "at": "q = (0, 1/17, 0)", "equivalent_wavevectors": 2, "frequency_cm-1": 29, "speed_km_per_s": 5.2, "lifetime_ps": 330, "percent_of_heat": 2.1}, {"branch": 3, "at": "q = (1/5, 1/17, −1/7)", "equivalent_wavevectors": 4, "frequency_cm-1": 32, "speed_km_per_s": 4.9, "lifetime_ps": 190, "percent_of_heat": 1.8}, {"branch": 3, "at": "q = (0, 0, 1/7)", "equivalent_wavevectors": 2, "frequency_cm-1": 27, "speed_km_per_s": 5.2, "lifetime_ps": 280, "percent_of_heat": 1.6}, {"branch": 3, "at": "q = (0, 1/17, 1/7)", "equivalent_wavevectors": 4, "frequency_cm-1": 39, "speed_km_per_s": 5.0, "lifetime_ps": 140, "percent_of_heat": 1.4}, {"branch": 3, "at": "q = (1/5, 0, 0)", "equivalent_wavevectors": 2, "frequency_cm-1": 20, "speed_km_per_s": 4.7, "lifetime_ps": 250, "percent_of_heat": 1.4}, {"branch": 3, "at": "q = (1/5, 1/17, 0)", "equivalent_wavevectors": 4, "frequency_cm-1": 34, "speed_km_per_s": 4.9, "lifetime_ps": 140, "percent_of_heat": 1.3}, {"branch": 2, "at": "q = (0, 0, 1/7)", "equivalent_wavevectors": 2, "frequency_cm-1": 16, "speed_km_per_s": 3.0, "lifetime_ps": 470, "percent_of_heat": 0.9}, {"branch": 2, "at": "q = (1/5, 1/17, 0)", "equivalent_wavevectors": 4, "frequency_cm-1": 22, "speed_km_per_s": 3.0, "lifetime_ps": 230, "percent_of_heat": 0.8}], "heat_capacity_weighted_anharmonic_linewidth_percent_of_frequency": 0.53, "cubic_forces_at_classical_thermal_displacements_percent_of_harmonic": 14, "four_phonon_percent_of_heat_carrying_phonons_scattering": 5, "tunnelling_percent_of_conductivity": 0}, "structure": {"cell": {"a": 11.417, "b": 3.579, "c": 9.937, "beta": 113.78}, "sites": [["Pt", "4i", 0.3312, 0, 0.6641], ["Sn", "2a", 0, 0, 0], ["S", "4i", 0.0165, 0, 0.2647], ["S", "4i", 0.3206, 0, 0.42], ["S", "4i", 0.3257, 0, 0.9016]], "relaxed_in": "r²SCAN+rVV10", "starting_structure": "a calculated one from the Alexandria database"}, "ground_state": {"method": "r²SCAN+rVV10", "program": "dft", "energy_above_hull_meV_per_atom": 0, "magnetic_order": "none"}, "notes_on_the_results": {"notes": ["The direction of the lowest principal value lies 10° from a.", "The conductivity would be 7% higher without four-phonon scattering, and 12% lower in the relaxation-time approximation.", "Our own correction for the longest sound waves, which phono3py's mesh samples poorly, gives 7% of the conductivity.", "By the fitted force constants, the lowest optical mode at Γ is 80 cm⁻¹, moving the atoms mostly along a, with 56% of its kinetic energy on Sn, 26% on S (15% on S3) and 19% on Pt; and the lowest mode of the waves that double the cell, at q = (1, 0, 1/2), is 24 cm⁻¹, moving the atoms mostly along b, with 55% of its kinetic energy on Pt, 27% on S and 18% on Sn. Under 40 cm⁻¹ the fit can be off by tens of cm⁻¹, and can hide a weak instability. A mode can be low because its atoms are heavy, so these shares needn't show which atom is held most loosely.", "A separate calculation of its harmonic spectrum, by frozen waves, found no imaginary mode at its own wavevectors."]}, "run_times": {"this_property": ["Drawing of randomly displaced supercells: 2 s on 4 vCPUs (AMD EPYC).", "r²SCAN+rVV10 single point, 126 runs: from 6 s (45 atoms, 2×2×2 k-mesh) to 23 s (36 atoms, 12 k-points) on 16 vCPUs (AMD EPYC), summing to 22 min.", "r²SCAN+rVV10 single point, 36 runs (27 atoms): from 13 s to 20 s (both of those: 12 k-points) on 4 vCPUs (AMD EPYC), summing to 9.7 min.", "r²SCAN DFPT permittivity and Born charges with their ground state (9 atoms, 120 k-points, further k-points of its own for the field's response): 32 s on 16 vCPUs (AMD EPYC).", "phono3py and FourPhonon, phonon Boltzmann transport with three-phonon scattering and randomly sampled four-phonon processes, after a fit of force constants to given forces (9 atoms, 1,190 three-phonon q-points): 5.6 min on 16 vCPUs (Intel Xeon).", "Together these used 8.0 vCPU-hours."]}}